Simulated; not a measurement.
{"formula": "Rh3In4", "space_group": "R-3m", "property": "orbital make-up of the electronic states", "method": {"name": "r²SCAN, with Löwdin's projections of the states", "program": "our DFT code", "known_error": "In our tests on 61 crystals, our DFT code and VASP agreed within 0.05 eV on a centre and 1 point on a share nine times in ten, but another choice of orbitals often changes a share by 10 to 60% of itself, and typically moves a centre by 0.1 eV, or by 0.3 for an early metal's d and 0.7 for a metal's p."}, "notes": ["Our DFT code projects the states on free atoms' orbitals, made orthogonal by Löwdin's method, and our own script averages over energy, so counts and shares are approximate.", "A shell's centre is the mean energy of the middle 80% of its filled states, over all its element's atoms, and its marks are the means around their 10% and 90% points. Its count includes its share of the bonds, so a formally empty shell has one too.", "Energies are from the Fermi level, and states are counted down to −12 eV, or −17 for In 5s and In 5p. A shell may have gaps between its marks, so its centre is a mean and needn't be a level. Weight in a distant band can pull a mark far out, and the centre too.", "Densities of states are of both spins, and are converged to about 5%, except beside narrow peaks and in dips. Those at the Fermi level are averaged over about 0.1 eV, so beside a steep edge they take in its tail.", "The rest of the states lies in shells that aren't named, such as most elements' outer s, or in no orbital, as between the atoms. Most metals' empty p shells aren't projected on, so their neighbours' counts and shares take in part of that weight.", "These states are calculated without spin–orbit coupling, which would split In 5p."], "values": {"filled_shells": {"Rh 4d": {"electrons_per_atom": 8.5, "centre_eV": -2.17, "lower_mark_eV": -4.1, "upper_mark_eV": -0.9}, "In 5s": {"electrons_per_atom": 1.0, "centre_eV": -6.26, "lower_mark_eV": -8.6, "upper_mark_eV": -3.3}, "In 5p": {"electrons_per_atom": 1.9, "centre_eV": -3.53, "lower_mark_eV": -7.3, "upper_mark_eV": -0.8}}, "states_at_the_fermi_level_per_eV_per_atom": 0.47, "mean_states_per_eV_per_atom_in_ranges_from_the_fermi_level": {"−1.5 to 0 eV": 0.88, "−0.3 to 0 eV": 0.61, "0 to 0.3 eV": 0.37, "0 to 1.5 eV": 0.31}, "shares_at_the_fermi_level_percent": {"Rh 4d": 55, "In 5p": 34, "In 5s": 5, "the rest": 6}, "states_at_the_fermi_level_per_eV_per_atom_of_its_element": {"Rh 4d": 0.6, "In 5s": 0.041, "In 5p": 0.28}}, "structure": {"cell": {"a": 4.508, "c": 21.846}, "sites": [["Rh", "3a", 0, 0, 0], ["Rh", "6c", 0, 0, 0.2533], ["In", "6c", 0, 0, 0.1285], ["In", "6c", 0, 0, 0.3795]], "relaxed_in": "r²SCAN", "starting_structure": "a calculated one from the Alexandria database"}, "ground_state": {"method": "r²SCAN", "program": "our DFT code", "energy_above_hull_meV_per_atom": 5, "magnetic_order": "none"}, "notes_on_the_results": {"notes": ["Within 1.5 eV of the Fermi level the density of states, per eV and atom and averaged over about 0.1 eV, is highest (1.62) at the lower end of that range. Within 1.5 eV of the Fermi level it is lowest (0.19) at +0.75 eV."]}, "run_times": {"this_property": ["Our DFT code, r²SCAN single point with density of states (7 atoms, 9×9×9 k-mesh, 17×17×17 k-mesh for the density of states): 27 s on 16 vCPUs (Intel Xeon)."]}}